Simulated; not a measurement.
{"series": "Capture at the (+2/+1) level of defects on a site of O in wurtzite ZnO", "what_changes": "the atom that is put in", "about": "These values are gathered from the members' own records, and the series may have further members that aren't given here. A pair of members is compared in the methods that have both. The methods disagree on it if two put it in opposite orders, each by more than any stated margin, and it's otherwise too close to tell if one is within that margin. Signs are counted likewise. A percentage is null where the mean size is within the margin. Agreement between methods doesn't show that they're right.", "quantities": [{"quantity": "the level above the valence band, in eV", "methods_and_checks": ["DFT, in supercells of 120 to 224 sites, with the screened hybrid HSE06, r²SCAN with 1/ε∞ of exact exchange (DD-r²SCAN), the middle-range hybrid HISS and plain r²SCAN. Each has its own band edges and its own curves, along the line between the two charges' minima. A small v is a vacancy. HSE06's levels passed their lab check, missing 55 measured ones, mostly in Si, Ge and GaN, by 0.13 eV on average (10% of the gap), while HISS's and r²SCAN's failed it. HSE06's differences within a host missed by 0.14 eV, nearly their own mean size, its only three in oxides were about 0.4 eV too shallow, and no gate oxide or silicon nitride was checked."], "members": [{"member": "v_O", "note": "+1 is never the stable charge.", "HSE06": 1.91, "DD-r²SCAN": 2.4, "HISS": 2.55, "r²SCAN": 0.97}, {"member": "P_O", "note": "+2 is never the stable charge. +1 is never the stable charge.", "HSE06": 1.13, "DD-r²SCAN": 1.62, "HISS": 1.67, "r²SCAN": 0.31}, {"member": "S_O", "note": "+1 is never the stable charge. Its own record has further notes.", "DD-r²SCAN": 0.52}, {"member": "Se_O", "note": "Its own record has further notes.", "HSE06": 0.29, "DD-r²SCAN": 0.58, "HISS": 0.74}, {"member": "Te_O", "note": "Its own record has further notes. It's outside the gap in r²SCAN.", "HSE06": 0.79, "DD-r²SCAN": 1.08, "HISS": 1.25, "r²SCAN": -0.28}]}, {"quantity": "the mean of the two charges' relaxation energies, in eV", "methods_and_checks": ["DFT, in supercells of 120 to 224 sites, with the screened hybrid HSE06, r²SCAN with 1/ε∞ of exact exchange (DD-r²SCAN), the middle-range hybrid HISS and plain r²SCAN. Each has its own band edges and its own curves, along the line between the two charges' minima. A small v is a vacancy. These missed their lab check: 20 in HSE06, mostly in GaN, were too large by 0.17 eV on average (53% of their mean), as an offset and not a factor, though changes within a host were good to 28%."], "members": [{"member": "v_O", "note": "+1 is never the stable charge. HSE06's, DD-r²SCAN's, HISS's and r²SCAN's rest on an extended curve.", "HSE06": 1.14, "DD-r²SCAN": 1.17, "HISS": 1.16, "r²SCAN": 0.98}, {"member": "P_O", "note": "+2 is never the stable charge. +1 is never the stable charge.", "HSE06": 0.87, "HISS": 0.98, "r²SCAN": 0.71}, {"member": "S_O", "note": "+1 is never the stable charge. Its own record has further notes. HSE06's, DD-r²SCAN's and HISS's rest on an extended curve. In HISS the relaxation energy of S_O(+2) is from a calculated point that the curves leave out, where the carrier has partly spread.", "HISS": 2.57}, {"member": "Se_O", "note": "Its own record has further notes. HSE06's, DD-r²SCAN's and HISS's rest on an extended curve.", "HSE06": 1.83, "DD-r²SCAN": 2.01, "HISS": 2.27}, {"member": "Te_O", "note": "Its own record has further notes. HSE06's and r²SCAN's rest on an extended curve.", "HSE06": 1.6, "DD-r²SCAN": 1.72, "HISS": 1.88, "r²SCAN": 1.14}]}, {"quantity": "the classical barrier to capturing an electron, in eV, where the level is in the gap and the curves give one under 2.5", "methods_and_checks": ["DFT, in supercells of 120 to 224 sites, with the screened hybrid HSE06, r²SCAN with 1/ε∞ of exact exchange (DD-r²SCAN), the middle-range hybrid HISS and plain r²SCAN. Each has its own band edges and its own curves, along the line between the two charges' minima. A small v is a vacancy. These missed their lab check: half of 16 in HSE06 were 0.12 to 2.3 eV where the measured activation energy is under 0.09, so a high one doesn't show that the real capture is slow."], "members": [{"member": "v_O", "note": "+1 is never the stable charge. HSE06's, DD-r²SCAN's, HISS's and r²SCAN's rest on an extended curve.", "HSE06": 0.04, "DD-r²SCAN": 0.0, "HISS": 0.0}, {"member": "P_O", "note": "+2 is never the stable charge. +1 is never the stable charge.", "r²SCAN": 0.02}, {"member": "S_O", "note": "+1 is never the stable charge. Its own record has further notes. HSE06's, DD-r²SCAN's and HISS's rest on an extended curve.", "HSE06": 0.07, "DD-r²SCAN": 0.02, "HISS": 0.07}, {"member": "Se_O", "note": "Its own record has further notes. HSE06's, DD-r²SCAN's and HISS's rest on an extended curve.", "HSE06": 0.01, "DD-r²SCAN": 0.01, "HISS": 0.0}, {"member": "Te_O", "note": "Its own record has further notes. HSE06's and DD-r²SCAN's rest on an extended curve.", "HSE06": 0.0, "DD-r²SCAN": 0.03, "HISS": 0.0}]}, {"quantity": "the classical barrier to capturing a hole, in eV, where the level is in the gap and the curves give one under 2.5", "methods_and_checks": ["DFT, in supercells of 120 to 224 sites, with the screened hybrid HSE06, r²SCAN with 1/ε∞ of exact exchange (DD-r²SCAN), the middle-range hybrid HISS and plain r²SCAN. Each has its own band edges and its own curves, along the line between the two charges' minima. A small v is a vacancy. These missed their lab check: half of 16 in HSE06 were 0.12 to 2.3 eV where the measured activation energy is under 0.09, so a high one doesn't show that the real capture is slow."], "members": [{"member": "v_O", "note": "+1 is never the stable charge.", "DD-r²SCAN": 0.29, "HISS": 0.31, "r²SCAN": 0.0}, {"member": "P_O", "note": "+2 is never the stable charge. +1 is never the stable charge. HSE06's, DD-r²SCAN's and HISS's rest on an extended curve.", "HSE06": 0.03, "r²SCAN": 0.07}, {"member": "S_O", "note": "+1 is never the stable charge. Its own record has further notes."}, {"member": "Se_O", "note": "Its own record has further notes."}, {"member": "Te_O", "note": "Its own record has further notes."}]}]}